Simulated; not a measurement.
{"formula": "ZnMoO4", "space_group": "P2_1/c", "property": "refractive index and optical absorption", "method": {"name": "r²SCAN by independent particles, moved to HSE06's gap, without excitons, local fields, phonons or spin–orbit coupling", "program": "dft", "known_error": "In our tests on 54 crystals with direct gaps over 1.2 eV, it missed the refractive index measured below the gap by 3% on average, while Abbe numbers were about a quarter too high, and absorption near the edge was often only half the measured."}, "notes": ["The onsets share the error of HSE06's gap. In our tests on 35 oxides of early transition metals to which it gave over 4 eV, HSE06's gap was always wider than the measured one, mostly an edge of absorption, by 1.0 eV on average.", "Coordinates of k are in the reciprocal axes of the conventional cell.", "The remaining notes are on the crystal's structure and ground state.", "In a wide-gap oxide of Ti, V, Nb, Ta, Mo or W, the gap in r²SCAN is typically 0 to 15% below the measured edge of absorption, by our tests."], "caution": "The crystal's structure or ground state is in some doubt; see the notes after the results.", "structure": {"cell": {"a": 5.243, "b": 8.404, "c": 8.27, "beta": 113.31}, "sites": [["Zn", "4e", 0.0808, 0.0358, 0.3351], ["Mo", "4e", 0.3553, 0.6967, 0.5675], ["O", "4e", 0.124, 0.6359, 0.0135], ["O", "4e", 0.251, 0.5705, 0.3807], ["O", "4e", 0.3197, 0.5979, 0.7446], ["O", "4e", 0.305, 0.23, 0.3696]], "relaxed_in": "r²SCAN", "starting_structure": "a calculated one from the Alexandria database"}, "values": {"refractive_index_at_long_wavelengths": 2.01, "electronic_permittivity": 4.02, "refractive_index_at_589_nm": 2.06, "refractive_index_at_589_nm_by_polarisation": {"perpendicular to the bc plane": 2.04, "along b": 2.06, "along c": 2.07}, "birefringence_at_long_wavelengths": 0.02, "birefringence_at_589_nm": 0.021, "abbe_number": 28, "onset_of_direct_absorption_at_1_per_μm_eV": 5.07, "onset_above_band_gap_eV": 0.22, "onset_of_direct_absorption_at_10_per_μm_eV": 5.31, "direct_absorption_at_589_nm_per_μm": 0, "efficiency_of_an_ideal_solar_cell_0.5_μm_thick_by_direct_absorption_percent": 0.0}, "ground_state": {"method": "r²SCAN", "program": "dft", "energy_above_hull_meV_per_atom": 0, "magnetic_order": "none"}, "notes_on_the_results": {"notes": ["Every transition is moved up by 1.20 eV, which makes the least direct gap 4.90 eV, as in HSE06. The band gap in HSE06 is 4.85 eV, and without phonons nothing is absorbed between the two.", "The transition across r²SCAN's least direct gap, at a point near k = (0.14, 0.04, 0.15), is weak: its Kane energy 2|p|²/m is 0.06 eV, as a mean over polarisations. The first transition at that point whose mean Kane energy is 1 eV or more lies 1.14 eV higher.", "Some polarisation reaches 1 per μm at 4.92 eV, and at 5.27 eV all of them do, a spread of 0.35 eV. The first polarisation lies at 45° from c and the last at 21° from a, 90° apart.", "Up to 12 eV, the mean ε₂, smoothed, has peaks of 6.4 at 6.0 eV and 7.1 at 8.3 eV.", "The remaining notes are on the crystal's structure and ground state.", "The crystal's relaxation moved far from the starting structure."]}, "run_times": {"this_property": ["HSE06 single point with band energies (24 atoms, 20 k-points, bands at 9 k-points): 41 s on 16 vCPUs (AMD EPYC).", "r²SCAN single point with independent-particle optics, 2 runs (24 atoms, 60 k-points): 35 s (1 k-point for the optics, 62 empty bands) and 32 min (92 empty bands) on 4 vCPUs (AMD EPYC).", "Together these used 2.3 vCPU-hours."]}}